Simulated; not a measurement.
{"formula": "Cu2HgO4", "space_group": "I4_1/a", "property": "point defect", "of": {"defect": "Li on Hg's site"}, "method": {"name": "r²SCAN supercell at one k-point, searched from several starting structures in PBEsol, relaxed in VASP, given its energies by single points in our DFT code, corrected for its size, and set against HSE06's band edges", "program": "VASP 6.6.1 for the supercells' structures, with our DFT code for their energies, our DFT code for the band edges and the permittivity, and pydefect 0.10.1 for the correction", "known_error": "Twenty-four acceptors' levels were 0.26 eV from measured ones on average, and mostly too deep; formation energies were 0.5 eV off for Schottky and Frenkel pairs, nearly all in halides, and a like calculation of neutral oxygen vacancies was 0.8 eV off. All those tests but the oxygen vacancies' had VASP's energies for the supercells, and not our DFT code's. The cells weren't relaxed again in our DFT code, which would usually change the energies only slightly."}, "caution": "Some of these results are doubtful; see the notes after them.", "values": {"host_band_gap_eV": 1.61, "stable_charges": [1, -1], "further_charges_may_be_stable": true, "transition_levels": [{"charges": "+1/-1", "above_valence_band_eV": 0.42, "below_conduction_band_eV": 1.18}], "formation_energy_with_fermi_level_at_valence_band_top_eV": {"+1": 1.49, "-1": 2.33}, "formation_energy_with_fermi_level_in_mid_gap_eV": 1.53, "growth_for_these_energies": {"chemical_potentials_from_elements_at_0_K_eV": {"Li": -3.54, "Hg": -0.78}, "in_equilibrium_with": ["solid Cu₃O₄ (structure by analogy)", "solid HgO from the Materials Project", "solid LiCuO₂ from OQMD"]}}, "structure": {"origin_choice": 2, "cell": {"a": 5.762, "c": 9.348}, "sites": [["Cu", "8c", 0, 0, 0], ["Hg", "4b", 0, 0.25, 0.625], ["O", "16f", 0.1367, 0.0211, 0.824]], "relaxed_in": "r²SCAN", "starting_structure": "a calculated one, made by putting other elements into a structure from the Materials Project or the Crystallography Open Database and relaxing it with the learned potential PET-OMat"}, "ground_state": {"method": "r²SCAN", "program": "our DFT code", "energy_above_hull_meV_per_atom": 0, "magnetic_order": "none"}, "notes_on_the_results": {"notes": ["Charges from +1 to −1 were calculated, in a supercell of 84 atoms whose images lie 10.2 Å apart. There, at one mean-value k-point, away from Γ, VASP relaxed ten defect structures with PBEsol, and then, with r²SCAN, the best at each charge that the defect held. A relaxation stops, often at its first step in the second functional, once it is predicted to gain under 4 meV more in the first or 8 meV in the second, and that gain is counted. One that runs out of steps may have up to 50 meV left. The size correction (after Kumagai and Oba) uses a static permittivity of 14.0 to 18.8 by axis, from our DFT code's perturbation theory with r²SCAN. That functional gives this crystal a direct gap of only 0.51 eV, so the permittivity is a rough one, from a coarse k-mesh that avoids the points of high symmetry.", "Aligned by the mean electrostatic potential, HSE06's valence-band top lies 0.87 eV below r²SCAN's, and its conduction-band bottom 0.34 eV above r²SCAN's, whose gap is 0.39 eV with the supercell's settings. These values leave out spin–orbit coupling, which narrows the ground state's gap by 0.02 eV. Unless it is said below, a deep level stays put while those edges move, so its depth changes by that edge's shift.", "The formation energies and levels are from single points in our DFT code with r²SCAN, at the same k-point, on the structures that VASP relaxed: the perfect cell's and the defect's at charges of +1, 0 and −1. The elements' energies are our DFT code's too, as the chemical potentials are. The structures, the spins and the orbitals that decide which states count are VASP's. So are r²SCAN's own gap and band edges above.", "The level (+1/−1) is where those two charges cross, but the charge 0 may be stable between them, since no state was found that holds its hole, but with a calculated band mass of 2.9 free-electron masses that would be bound too tightly for a hydrogen-like model. The charge of +1 may not be stable at all, since the state at a charge of 0 may lie lower.", "At a charge of −1, it has 8 O at 2.37 to 2.51 Å, where Hg had 8 O at 2.41 to 2.52 Å. At a charge of +1, it has 7 O at 2.08 to 2.64 Å, where Hg had 8 O at 2.41 to 2.52 Å (of which 1 O is now 2.77 Å away), and lies 0.5 Å off the site, and one O atom has moved 1.1 Å towards the defect's site, and two O have formed a bond of 1.43 Å.", "By these energies the crystal can't form from O₂ at 1000 K and 1 bar (−1.10 eV for O), so the growth that needs the least of that gas is taken, whether or not it is the best.", "These further numbers aren't settled. By r²SCAN's own states, at +1, 0 and −1, (0/−1) lies 0.63 eV inside the valence band. A carrier in a wide orbital is counted from its band edge there, and moves with it from r²SCAN to HSE06. The energy of so spread an electron depends on the cell. At its one k-point, the perfect crystal's lowest empty level lies 0.17 eV above the conduction-band bottom.", "The level (+1/−1) lies inside r²SCAN's own valence band, and would leave the gap if it moved with that edge to HSE06's. This Li has no valence electron left to give once the defect's charge is −1, so at +1 the further holes are on the host's atoms. Only the nearest neighbours are listed, so longer bonds may be left out.", "The remaining notes are on the crystal's structure and ground state.", "Learned potentials relaxed some other structures of this formula and put them higher, and DFT didn't calculate them, so one may still be lower.", "In r²SCAN, a gap as narrow as this crystal's is often half the real one, or less."]}, "run_times": {"this_property": ["Our DFT code, r²SCAN single point (14 atoms, 4×4×4 k-mesh): 6 s on 4 vCPUs (Intel Xeon).", "Our DFT code, HSE06 single point with band energies (14 atoms, 5×5×5 k-mesh, bands at 1 k-point): 1.8 min on 16 vCPUs (Intel Xeon).", "Our DFT code, r²SCAN single point with band energies (14 atoms, 5×5×5 k-mesh, bands at 4 k-points): 6 s on 4 vCPUs (Intel Xeon).", "Our DFT code, r²SCAN DFPT permittivity and Born charges with their ground state (14 atoms, 4×4×4 k-mesh): 4.7 min on 16 vCPUs (Intel Xeon).", "Our DFT code, r²SCAN DFPT Γ-point phonons with their ground state (14 atoms, 4×4×4 k-mesh): 16 min on 16 vCPUs (Intel Xeon).", "pydefect, finite-size charge corrections, 9 runs: 2 to 3 s each on 4 vCPUs (Intel Xeon), summing to 19 s.", "Our DFT code, r²SCAN single point, 4 runs (84 atoms, 1 k-point): from 58 s to 3.8 min (spin-polarised) on 4 vCPUs (Intel Xeon), summing to 9.6 min.", "Its runs, timed or not, include those on the perfect crystal, and any on an element, but not those behind its hull of competing phases."]}}